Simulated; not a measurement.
{"formula": "U2NpZrN4", "space_group": "P2/m", "property": "Bader charges", "method": {"name": "r²SCAN, with Bader's analysis of the density", "program": "our DFT code", "known_error": "In our tests on over 100 crystals, our DFT code's and VASP's mean charges of an element differed by 0.01 e in the median, and by about 0.3 e at most, in perchlorates, where our DFT code's match a calculation with all the electrons."}, "notes": ["Sites are numbered by element in the order of the structure's list, and are given only where an element's atoms differ by 0.05 e or more.", "A Bader charge is not an oxidation state: in a salt it's usually smaller, and in an alloy it also counts how the atoms share the space.", "Our own script averages the atoms' charges, and gives any maximum of the density on a bond between two like atoms of a non-metal or metalloid to those atoms.", "Electrons between the atoms, as in an electride, count as an atom's unless the density has a maximum there.", "The values leave out spin–orbit coupling.", "The remaining notes are on the crystal's structure and ground state.", "A partly filled 5f shell has several states in r²SCAN, and a calculation can end in one that is up to 0.1 eV per atom above the lowest, with another gap and another ranking of the magnetic orders. In our tests, r²SCAN's volumes for metals with moments on uranium, plutonium or americium ran from 6% too small to 15% too large. In our tests against measurement, r²SCAN bound U₂N₃ too strongly, by 0.12 to 0.15 eV per atom, though it had UN's formation energy right.", "The ground state's moments on uranium and neptunium are the spins alone, without the orbital moments that spin–orbit coupling brings. The real moments on uranium and neptunium, and their order, may be quite different, and in many such metals they vanish.", "DFT can miss strong correlation in the 5f bands of uranium and neptunium, so the real states at the Fermi level may be quite different.", "r²SCAN can give a metal moments that are too large, or that the real one lacks, and can choose the wrong order."], "caution": "The crystal's structure or ground state is in some doubt; see the notes after the results.", "structure": {"cell": {"a": 5.945, "b": 3.391, "c": 5.914, "beta": 109.07}, "sites": [["U", "1a", 0, 0, 0], ["U", "1f", 0, 0.5, 0.5], ["Np", "1e", 0.5, 0.5, 0], ["Zr", "1g", 0.5, 0, 0.5], ["N", "2m", 0.2538, 0, 0.7317], ["N", "2n", 0.2618, 0.5, 0.2688]], "relaxed_in": "r²SCAN", "starting_structure": "a calculated one from the Alexandria database"}, "values": {"mean_charges_e": {"U": 1.75, "Np": 1.64, "Zr": 2.0, "N": -1.79}, "charges_of_unlike_sites_e": {"U1": 1.62, "U2": 1.88}, "mean_basin_volumes_Å3": {"U": 17.6, "Np": 17.5, "Zr": 12.0, "N": 12.0}}, "ground_state": {"method": "r²SCAN", "program": "our DFT code", "energy_above_hull_meV_per_atom": 8, "magnetic_order": "antiferromagnetic"}, "notes_on_the_results": {"notes": ["The remaining notes are on the crystal's structure and ground state.", "In its magnetic order, a distortion shifts atoms by up to 0.02 Å, which is averaged out in the structure that is given.", "Spin–orbit coupling takes the ground state's density of states at the Fermi level from 0.57 to 0.69 per eV per atom."]}, "run_times": {"this_property": ["Our DFT code, r²SCAN single point with Bader charges (16 atoms, 432 k-points, spin-polarised): 6.4 min on 16 vCPUs (Intel Xeon)."]}}